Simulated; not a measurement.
{"formula": "CrCo2Ni", "space_group": "P4/mmm", "property": "optical response and colour of a metal", "method": {"name": "r²SCAN", "program": "dft", "known_error": "In our tests on 21 metals, its reflectance near 633 nm missed the measured one by 4 percentage points in the median, but by 19 to 28 in copper, TiN and AuAl₂, and in an earlier test by 38 in VN."}, "notes": ["The spectrum is that of independent particles, without local fields or spin–orbit coupling. The free electrons' damping isn't calculated, but taken as 0.1 eV. The transitions between bands are smeared by 0.1 eV, and their lifetimes, which would smooth peaks and dips, are left out.", "A reflectance is a flat surface's at normal incidence, and the colour is that of its mirror reflection in daylight. They and ε are means over polarisations. The film is free-standing and has that mean ε, and the sunlight is AM1.5G. The sphere is far smaller than the wavelength, and a value for a range is a mean over photon energy. The dip is the lowest clear local minimum from 390 to 750 nm, and its place is only rough.", "These are the figures of the magnetic order that is given, and can change much with that order. The plasma energy and colour can be far off if the moments are false.", "The lowest plasmon is taken as the first energy at which ε₁ rises through zero with an ε₂ under 2, or under 5 if that zero is sharp. The strongest peak of energy loss can lie far higher. Over 8 eV ε₁ often grazes zero, so the plasmon can be many eV wide, and another zero could have counted. Its energy hasn't been tested against measurement.", "The remaining notes are on the crystal's structure and ground state.", "r²SCAN puts the magnetic metals Cr, Fe and Co too low in energy beside many of their compounds, so one that has been made can seem unstable, most of all where that element is among its competing phases.", "r²SCAN can give a metal moments that are too large, or that the real one lacks, and can choose the wrong order."], "structure": {"cell": {"a": 3.497, "c": 3.632}, "sites": [["Cr", "1a", 0, 0, 0], ["Co", "2e", 0, 0.5, 0.5], ["Ni", "1c", 0.5, 0.5, 0]], "relaxed_in": "r²SCAN", "starting_structure": "a calculated one from the Alexandria database"}, "values": {"unscreened_plasma_energy_of_free_electrons_eV": 4.51, "polarisation_of_plasmon_and_onset": "none, as they are those of the mean ε", "lowest_plasmon_eV": 11.1, "interband_onset_eV": null, "reflectance_percent": {"450 nm": 69, "550 nm": 70, "633 nm": 67, "650 nm": 66}, "permittivity_at_633_nm": {"ε1": -0.75, "ε2": 48}, "dip_in_reflectance": {"wavelength_nm": 400, "reflectance_percent": 64}, "interband_ε2": {"0.5 eV": 33, "0.75 eV": 34, "1 eV": 42, "1.25 eV": 43, "1.5 eV": 44, "2 eV": 47, "3 eV": 18, "5 eV": 5.9}, "plasmonic_quality_−ε1/ε2_at_633_nm": 0.02, "colour_CIELAB": {"L*": 87, "a*": -2, "b*": 0, "C*": 2}, "sunlight_absorbed_by_an_opaque_piece_percent": 34, "daylight_through_a_10_nm_film_percent": 9, "width_of_hyperbolic_range_eV": 0.0, "absorption_of_a_small_sphere_in_water_um2_per_um3": {"400 to 700 nm": 8.6, "700 to 1350 nm": 2.9}, "mean_interband_ε2_from_800_to_2500_nm": 39}, "ground_state": {"method": "r²SCAN", "program": "dft", "energy_above_hull_meV_per_atom": 131, "magnetic_order": "ferrimagnetic"}, "notes_on_the_results": {"notes": ["The mean ε₁ first rises through zero at 0.71 eV, but with an ε₂ of 38 that is too damped to count as a plasmon. The lowest zero that is sharp, or has little loss, is the plasmon at 11.10 eV.", "Up to 8 eV, the mean ε₂ of the transitions between bands has local peaks of 48 at 1.9 eV and 5.5 at 6.6 eV. It is already over 1 at 0.3 eV, the lowest energy that is looked at, so no onset is given. A clear window, in which it stays under 1 just above the plasmon, is looked for only where the plasmon lies under 5 eV.", "At 633 nm, by axis, ε is 1.1 + 50i across c and −4.5 + 46i along c.", "The absorption of a small sphere of it in water has no strong, clear peak between 0.5 and 5 eV, but rises to 90 μm² per μm³ by 5 eV. The sphere's plasmon needs ε₁ near −3.5 and a small ε₂.", "From 1.81 eV to 1.97 eV, ε₁ is negative for one polarisation and positive for another. But to count as hyperbolic it has to be larger in size than ε₂ in both, and no such range is 0.05 eV wide. Within that stretch it comes nearest at 1.92 eV, where ε is 3.7 + 50i across c and −3.1 + 47i along c."]}, "run_times": {"this_property": ["r²SCAN single point with independent-particle optics (4 atoms, 4,608 k-points, 2,304-point k-mesh for the optics, 71 bands, k·p interpolation between the k-points, spin-polarised): 3.6 min on 4 vCPUs (Intel Xeon)."]}}